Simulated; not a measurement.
{"material": "amorphous SiO₂/largely crystalline HfO₂ with an oxide layer of 75% Dy and 25% Y", "family": "dipole layers between amorphous silica and largely crystalline hafnia", "design": {"dopant": "Y", "codopant": "Dy", "share": 75}, "added_cations_1e14_per_cm2": {"Dy": 5.44, "Y": 1.81}, "method": "Learned potentials made this structure. NEP89 quenched the two films, and PET-MAD relaxed them, and then, with every mass set to 25 u, melted the middle of the stack at 5000 K, held it at 3200 K for 4.5 ps, cooled it to 1400 K in 9 ps and then to 100 K, and relaxed it. r²SCAN in our DFT code at 500 eV (PAW, Γ point, dipole correction) then relaxed it for up to 12 steps, towards 0.12 eV/Å. Atoms tagged 0 stayed where the potentials put them, and those tagged 2 moved as one body. The undoped stacks' and crystalline oxides' values were calculated beforehand in our DFT code, with the same PAW files. A threshold shift is the vacuum step of a blank, which is the same stack with a layer of HfO₂, less this stack's. The learned potential is poor for open 4f shells, so it melted Y in place of Dy, and only the DFT relaxation tells the two apart. There Dy is trivalent, with its 4f electrons held in the core, so their levels are left out of the gap.", "check_against_measurements": {"summary": "This method missed its check against measured shifts twice. At first, against the stack with no layer, only three of La, Al, Y, Mg and Sc had the right sign, where four were asked. The blank was brought in after that, and Ti, Ta, Sr and three lanthanides were tried, the last with Y standing in for them in the melt. Differences between layers were then 0.32 V off (root mean square), where 0.25 was allowed and predicting no change gives 0.44. Against the blank, ten of the 11 shifts were too negative, and two of the three measured as positive weren't reproduced. The most negative shift was about twice the largest reported for it, and for the four new elements with negative measured shifts, differences were no better than predicting none. So the check supports a large change's direction, and not its size. Most measured doses are unknown, and two values are inferred from abstracts. The other elements, and the gap, thickness and energy, are unchecked.", "properties": {"threshold shift": {"bar": "missed, with differences between layers 0.32 V off, where 0.25 was allowed and predicting no change gives 0.44, and two of three measured positive shifts not reproduced", "least_change_taken_as_resolved": "0.75 V"}}}, "limits": "There is no silicon channel, gate metal or fixed charge, and the layer was put at the interface by hand. The potentials have no explicit long-range electrostatics. PET-MAD's energies favour large dipoles more than r²SCAN's do, so it probably exaggerates differences between layers. The slab's free faces can set its gap. The melt's height is fixed by an assumed volume for each oxide, which the added thickness mostly repeats.", "caution": "Some of these results are doubtful; see the notes after them.", "zero_of_the_shifts": "The blank only adds HfO₂ to HfO₂, which should shift nothing, yet its vacuum step lies 0.26 ± 0.05 V from that of the stack with no layer, for an unknown cause. So the zero of these shifts is unsure by about that much, and those from the blank were mostly more negative than the measured ones.", "cells": 128, "threshold_shift_V": {"mean": -0.321, "standard_error": 0.068}, "added_thickness_angstrom": {"mean": 2.531, "standard_error": 0.022}, "slab_gap_r2SCAN_plus_HSE06_opening_eV": {"mean": 4.976, "standard_error": 0.048}, "energy_per_cation_from_crystalline_oxide_eV": {"mean": -0.044, "standard_error": 0.029}, "single_cells_shifts_V": [-1.81, -0.56, -0.62, -1.09, -0.45, -0.21, 0.12, 0.44, -0.36, 0.35, 0.14, -0.74, -0.59, 0.99, 0.83, -1.31, -0.33, -0.28, 0.43, -0.58, -1.15, 0.24, 0.15, 0.33, 0.68, 1.11, 0.45, -1.05, -1.57, -0.8, -0.59, -1.37, -0.14, -0.06, 0.72, -0.0, 0.01, -0.06, -0.99, -1.54, -0.35, -0.38, -0.5, -0.34, -0.19, 0.99, 0.37, 1.46, -1.25, 0.47, -0.53, 0.26, -0.46, 0.67, 0.86, 1.0, -0.56, 0.51, 1.08, -1.09, -1.75, -0.79, 0.23, -0.25, -0.53, -0.22, 1.03, -1.03, -1.16, -0.73, -0.37, -0.08, 0.93, -0.29, 0.95, -0.67, -0.73, -0.95, -1.16, -0.19, -1.32, 1.19, -1.63, -0.76, 0.36, 0.26, -1.11, -0.29, -0.47, -1.47, 0.37, -0.83, 1.28, 1.04, -0.19, -0.84, -0.79, -1.09, -0.36, -1.35, -1.0, -0.98, -0.43, -0.86, -0.65, -0.46, -1.96, -0.57, -1.08, -0.7, -0.92, -0.98, 0.26, -0.04, -1.91, 0.17, -1.24, 0.61, -0.41, 0.58, -0.23, -0.24, -0.26, -0.28, -0.26, -0.95, -1.16, -0.04], "report": "Means over 128 cells, each ± its standard error. Learned potentials melted, quenched and relaxed them, and r²SCAN relaxed their middles further.\nThreshold shift from the blank: −0.32 ± 0.07 V. Single cells scatter by 0.77 V, with quartiles of −0.87, −0.36 and +0.24 V.\nThat is a dipole of −0.12 ± 0.02 D for each added cation, counted positive where the hafnia's side is positive.\nFrom the stack with no layer, the shift would be −0.06 ± 0.07 V. The check against measurements didn't settle which zero is better.\nFormal ionic charges on the same atoms, with no electronic screening, would give −0.14 ± 0.29 V from the blank.\nIn 4 of the cells, HSE06 at fixed atoms moves the shift by −0.04 ± 0.01 V. That isn't included.\nMeasured with Dy alone, in other stacks: about −0.25 V from a 1 nm cap, of which an unknown share reached the interface (Van Elshocht et al., Journal of Vacuum Science and Technology B 27, 209, 2009).\nMeasured with Y alone, in other stacks: −0.14 V for 0.1 nm of its oxide, and −0.22 V for 0.7 nm (Zheng et al., IEEE Transactions on Electron Devices, 2022).\nDy: effective coordination number 5.3, with Dy–O bonds of 2.26 Å. Of its oxygens, 46% also bind Si and 57% Hf. Its depths have a standard deviation of 1.9 Å.\nY: effective coordination number 5.3, with Y–O bonds of 2.26 Å. Of its oxygens, 40% also bind Si and 59% Hf. Its depths have a standard deviation of 1.8 Å.\nAgainst the stack with no layer, Si–O–Si bridges change by −2.6 ± 0.2 a cell, and oxygens on just one Si by +5.4 ± 0.4. Against the blank, whose HfO₂ itself opens about two bridges, they change by −0.6 ± 0.2 and +1.3 ± 0.4.\nThickness added to the stack with no layer: +2.53 ± 0.02 Å. The melt was held 2.71 Å taller, by an assumed 37.3 Å³ for each added cation with its oxygen, so this thickness mostly repeats an input.\nGap of the whole slab: 4.98 ± 0.05 eV, against 5.09 in the blank. It is r²SCAN's mean of 3.96 eV, plus the 1.02 eV that HSE06 adds in 4 of the cells.\nIn r²SCAN the highest filled state lies 95% on O, with 28% in the two unmelted outer layers. In r²SCAN the lowest empty state lies 46% on O, 46% on Hf, with 64% in the two unmelted outer layers. A state's shares are as our DFT code divides it among the atoms, and another division would give other shares.\nEnergy to take in a cation from Dy₂O₃ (space group 206, relaxed in r²SCAN in VASP) and Y₂O₃ (space group 206, relaxed in r²SCAN in VASP): −0.04 ± 0.03 eV. It includes what the fast quench leaves in the glass.\nThe learned potential is poor for open 4f shells, so it melted Y in place of Dy, and only the DFT relaxation tells the two apart. There Dy is trivalent, with its 4f electrons held in the core, so their levels are left out of the gap.\nr²SCAN's root mean square force on the melted atoms was 0.18 eV/Å before it relaxed them. The largest force left in a cell has a median of 0.10 eV/Å, and is at most 1.33.", "notes_on_the_results": {"known_limit": "Where our DFT code holds a lanthanide's 4f shell in the core, it uses pslibrary's PAW files with an added f projector. That projector was set by agreement with VASP, so a repeat in VASP isn't wholly independent. "}, "run_times": ["melt and quench of 2 cells with the learned potential PET-MAD, 64 runs (164 atoms): 2,912 to 4,964 s each on 4 vCPUs (AMD EPYC, Intel Xeon).", "r²SCAN relaxation in our DFT code, 128 runs (164 atoms): 131 to 1,145 s each on 16 vCPUs (AMD EPYC, Intel Xeon).", "HSE06 single point in our DFT code, 4 runs (164 atoms): 548 to 1,209 s each on 16 vCPUs (AMD EPYC, Intel Xeon)."]}